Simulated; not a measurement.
{"formula": "LaCe2RhPd2Pb3", "space_group": "Amm2", "property": "orbital make-up of the electronic states", "method": {"name": "r²SCAN, with Löwdin's projections of the states", "program": "our DFT code", "known_error": "In our tests on 61 crystals, our DFT code and VASP agreed within 0.05 eV on a centre and 1 point on a share nine times in ten, but another choice of orbitals often changes a share by 10 to 60% of itself, and typically moves a centre by 0.1 eV, or by 0.3 for an early metal's d and 0.7 for a metal's p."}, "notes": ["Our DFT code projects the states on free atoms' orbitals, made orthogonal by Löwdin's method, and our own script averages over energy, so counts and shares are approximate.", "A shell's centre is the mean energy of the middle 80% of its filled states, over all its element's atoms, and its marks are the means around their 10% and 90% points. Its count includes its share of the bonds, so a formally empty shell has one too.", "Energies are from the Fermi level, and states are counted down to −12 eV, or −17 for La 5d, Ce 5d, Pb 6s and Pb 6p. A shell may have gaps between its marks, so its centre is a mean and needn't be a level. Weight in a distant band can pull a mark far out, and the centre too.", "Densities of states are of both spins, and are converged to about 5%, except beside narrow peaks and in dips. Those at the Fermi level are averaged over about 0.1 eV, so beside a steep edge they take in its tail.", "The rest of the states lies in shells that aren't named, such as most elements' outer s, or in no orbital, as between the atoms. Most metals' empty p shells aren't projected on, so their neighbours' counts and shares take in part of that weight.", "The d shells of La and Ce are wide enough to take in part of the neighbours' states, so their weight in the filled states and at the Fermi level can be too high.", "The f shell of La is empty in the free atom, so its count is mixed in from other states, and its weight in the filled states and at the Fermi level depends much on the projection.", "These states are calculated without spin–orbit coupling, which would split Ce 4f and Pb 6p.", "The remaining notes are on the crystal's structure and ground state.", "r²SCAN leaves the 4f electron of trivalent Ce at the Fermi level, which can make an insulator a metal. A partly filled 4f shell has several states in r²SCAN, and a calculation can end in one that is up to 0.1 eV per atom above the lowest.", "r²SCAN can give a metal moments that are too large, or that the real one lacks, and can choose the wrong order."], "caution": "The crystal's structure or ground state is in some doubt; see the notes after the results.", "values": {"filled_shells": {"La 5d": {"electrons_per_atom": 2.1, "centre_eV": -2.21, "lower_mark_eV": -6.1, "upper_mark_eV": -0.3}, "La 4f": {"electrons_per_atom": 0.2, "centre_eV": -1.68, "lower_mark_eV": -3.9, "upper_mark_eV": -0.3}, "Ce 5d": {"electrons_per_atom": 2.1, "centre_eV": -2.22, "lower_mark_eV": -6.1, "upper_mark_eV": -0.3}, "Ce 4f": {"electrons_per_atom": 1.2, "centre_eV": -0.27, "lower_mark_eV": -1.6, "upper_mark_eV": -0.1}, "Rh 4d": {"electrons_per_atom": 8.4, "centre_eV": -2.16, "lower_mark_eV": -3.4, "upper_mark_eV": -1.0}, "Pd 4d": {"electrons_per_atom": 9.2, "centre_eV": -3.33, "lower_mark_eV": -3.9, "upper_mark_eV": -2.5}, "Pb 6s": {"electrons_per_atom": 1.5, "centre_eV": -8.87, "lower_mark_eV": -10.0, "upper_mark_eV": -5.5}, "Pb 6p": {"electrons_per_atom": 2.6, "centre_eV": -2.34, "lower_mark_eV": -4.5, "upper_mark_eV": -0.4}}, "states_at_the_fermi_level_per_eV_per_atom": 0.53, "mean_states_per_eV_per_atom_in_ranges_from_the_fermi_level": {"−1.5 to 0 eV": 0.77, "−0.3 to 0 eV": 1.13, "0 to 0.3 eV": 0.39, "0 to 1.5 eV": 1.19}, "shares_at_the_fermi_level_percent": {"Ce 4f": 41, "Pb 6p": 19, "Ce 5d": 17, "La 5d": 8, "Rh 4d": 4, "Pd 4d": 3, "La 4f": 1, "Pb 6s": 1, "the rest": 6}, "states_at_the_fermi_level_per_eV_per_atom_of_its_element": {"La 5d": 0.39, "La 4f": 0.056, "Ce 5d": 0.4, "Ce 4f": 0.98, "Rh 4d": 0.2, "Pd 4d": 0.072, "Pb 6s": 0.012, "Pb 6p": 0.3}}, "structure": {"cell": {"a": 4.167, "b": 13.44, "c": 7.781}, "sites": [["La", "2a", 0, 0, 0], ["Ce", "4d", 0, 0.2037, 0.3885], ["Rh", "2a", 0, 0, 0.5883], ["Pd", "4e", 0.5, 0.1679, 0.0925], ["Pb", "2b", 0.5, 0, 0.3393], ["Pb", "4e", 0.5, 0.1269, 0.7175]], "relaxed_in": "r²SCAN", "starting_structure": "a calculated one from the Open Quantum Materials Database"}, "ground_state": {"method": "r²SCAN", "program": "our DFT code", "energy_above_hull_meV_per_atom": 0, "magnetic_order": "antiferromagnetic", "kind_of_order_is_decided_in_this_method": false}, "notes_on_the_results": {"notes": ["Within 1.5 eV of the Fermi level the density of states, per eV and atom and averaged over about 0.1 eV, is highest (3.37) at the upper end of that range. Within 1.5 eV of the Fermi level it is lowest (0.31) at +0.45 eV.", "The remaining notes are on the crystal's structure and ground state.", "The magnetic order is undecided, since the lowest states are too close to rank with confidence."]}, "run_times": {"this_property": ["Our DFT code, r²SCAN single point with density of states, 2 runs (18 atoms, 800-point k-mesh for the density of states, spin-polarised): 6.4 min (180 k-points) and 12 min (448 k-points) on 16 vCPUs (Intel Xeon)."]}}